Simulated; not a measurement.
{"formula": "Sr2SnSe5", "space_group": "P2_12_12", "property": "a calculation that gave no result", "of": "relaxed structure and ground state", "method": {"name": "SCAN", "program": "VASP 6.6.1", "in_general": "The crystal is relaxed with density functional theory in VASP, a plane-wave PAW code, using SCAN, a meta-GGA functional, with spin. DFT starts from a learned potential's guess (PET-MAD or PET-OMat) where that lies near the starting structure, and from the starting structure too where the guess goes far. A few collinear magnetic orders are tried wherever a moment survives, and the relaxation keeps the starting symmetry unless such an order lowers it. All this is at 0 K, for perfectly ordered crystals, without zero-point energy, spin–orbit coupling, a Hubbard U or long-range dispersion forces. VASP gives the energies, forces and stresses, and our own optimiser moves the atoms and the cell, with the stress corrected for the finite cutoff."}, "notes": ["Its times may leave out other runs that it had begun."], "structure": {"relaxed_in": null, "starting_structure": "a measured one from the Crystallography Open Database", "before_relaxation": {"space_group": "P2_12_12", "cell": {"a": 12.057, "b": 16.583, "c": 8.639}, "sites": [["Sr", "4c", 0.1148, 0.1787, 0.2545], ["Sr", "4c", 0.1172, 0.1793, 0.7584], ["Sr", "4c", 0.2457, 0.4294, 0.2415], ["Sr", "4c", 0.247, 0.4291, 0.7404], ["Sn", "4c", 0.053, 0.6034, 0.5], ["Sn", "4c", 0.0927, 0.674, 0.9855], ["Se", "2a", 0, 0, 0.3489], ["Se", "2a", 0, 0, 0.8433], ["Se", "2b", 0, 0.5, 0.273], ["Se", "2b", 0, 0.5, 0.7204], ["Se", "4c", 0.0579, 0.8914, 0.5117], ["Se", "4c", 0.061, 0.8933, 0.0115], ["Se", "4c", 0.1179, 0.3254, 0.9945], ["Se", "4c", 0.1279, 0.3186, 0.495], ["Se", "4c", 0.1309, 0.7389, 0.723], ["Se", "4c", 0.1333, 0.7482, 0.2344], ["Se", "4c", 0.2424, 0.0731, 0.5132], ["Se", "4c", 0.2454, 0.5698, 0.9876]]}}, "notes_on_the_results": {"notes": ["It was stopped before it finished."]}, "run_times": {"this_calculation": ["The learned potential PET-MAD, first guess at the structure, which DFT may not use (64 atoms): 13 s on 4 vCPUs (AMD EPYC).", "VASP, SCAN single point, 2 runs (64 atoms): 41 min (4 k-points, spin-polarised, light settings) and 2.7 h (12 k-points) on 16 vCPUs (Intel Xeon).", "The learned potential PET-OMat, finite-difference Hessian to precondition DFT's relaxation (64 atoms): 15 s on 4 vCPUs (Intel Xeon).", "VASP, SCAN relaxation (64 atoms, 4 k-points, 5 steps): 81 min on 16 vCPUs (Intel Xeon).", "VASP, SCAN single point with band energies, unfinished, 2 runs (64 atoms): 6.0 h (8 k-points) and 6.0 h (12 k-points) on 16 vCPUs (Intel Xeon).", "Together these used 268 vCPU-hours."]}}